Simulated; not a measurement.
{"formula": "Mn3CrTe8", "space_group": "R-3m", "property": "magnetic ground state among collinear orders", "method": {"name": "r²SCAN+rVV10", "program": "dft", "known_error": "On metals of V to Ni other than oxides and halides in our tests, it told rightly whether a magnet has a net moment or is an antiferromagnet in 82 of 96, made strong magnets' net moments 14% too large on average, and gave moments to 13 of 22 that have no magnetic order. Its competing phases and elements may have used any of our builds. Put on one zero, their energies agreed within 0.13 meV per atom in nine of ten, but about one magnetic run in fifty ended in another state."}, "notes": ["The moments are spins alone, and a site's is that within a sphere whose radius is about 0.4 of its atom's shortest bond.", "A label such as Te1 counts that element's sites, in the structure's order.", "The values with spin–orbit coupling rest on a further run, with no atom moved and the spins started along c. All the others leave it out.", "The polarisation is averaged over about 0.1 eV.", "Moments that are too large can reverse the polarisation's sign, as they do in iron.", "In our tests, without rVV10, r²SCAN made most magnetic metals' net moments too large, a few by over half. A weak moment can be several times too large, and even a large one may not be real."], "caution": "Some of these results are doubtful; see the notes after them.", "structure": {"cell": {"a": 7.674, "c": 19.061}, "sites": [["Mn", "9d", 0.5, 0, 0.5], ["Cr", "3b", 0, 0, 0.5], ["Te", "6c", 0, 0, 0.2471], ["Te", "18h", 0.1667, 0.8333, 0.0856]], "relaxed_in": "r²SCAN+rVV10", "starting_structure": "a calculated one from the Alexandria database"}, "values": {"magnetic_order": "ferromagnetic", "kind_of_order_is_decided_in_this_method": true, "net_moment_μB_per_formula_unit": 11.7, "magnetisation_T": 0.42, "site_moments_μB": {"Mn": 3.56, "Cr": 2.99, "Te1": -0.21, "Te2": -0.2}, "spin_polarisation_at_fermi_level_percent": 50, "with_spin_orbit": {"sizes_of_spin_moments_μB": {"Mn": 3.57, "Cr": 2.99, "Te": 0.2}, "net_spin_moment_μB_per_formula_unit": 11.77}, "without_it_on_the_same_k_points": {"sizes_of_spin_moments_μB": {"Mn": 3.56, "Cr": 2.99, "Te": 0.21}, "net_spin_moment_μB_per_formula_unit": 11.6}, "list_of_orders": [{"order": "parallel spins", "energy_meV_per_magnetic_atom": 0}, {"order": "spins opposed in none of the Mn–Mn pairs at 3.84 Å and all at 6.70 Å", "energy_meV_per_magnetic_atom": 7.2}, {"order": "spins opposed in 1/3 of the Mn–Mn pairs at 3.84 Å and 1/6 at 6.70 Å", "energy_meV_per_magnetic_atom": 39}, {"order": "spins opposed in 1/3 of the Mn–Mn pairs at 3.84 Å and 1/3 at 6.70 Å", "energy_meV_per_magnetic_atom": 41}, {"order": "Cr opposed to Mn", "energy_meV_per_magnetic_atom": 69}]}, "ground_state": {"method": "r²SCAN+rVV10", "program": "dft", "energy_above_hull_meV_per_atom": 9}, "notes_on_the_results": {"notes": ["By their coarse meshes of k-points, the list's energies can be several meV off.", "This is the lowest state found from ten collinear starts. The list's distances and energies, per Mn or Cr atom, are from rougher runs with fewer k-points, on the structure relaxed from parallel spins. With the two compared states relaxed and with the full k-points, the best other state lies 6.4 meV per Mn or Cr atom higher. The list leaves out further states, from +53 up."]}}